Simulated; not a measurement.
{"formula": "SrGaSn", "space_group": "P-6m2", "property": "relaxed structure and formation energy", "method": {"name": "r²SCAN", "program": "dft", "known_error": "On alloys and other crystals with few anions or none in our tests, it missed measured formation enthalpies by 0.05 eV per atom and volumes by 1.5% on average. Its competing phases and elements may have used any of our builds. Put on one zero, their energies agreed within 0.13 meV per atom in nine of ten, but about one magnetic run in fifty ended in another state."}, "notes": ["A learned potential took the relaxation's first steps, and DFT finished it. No distortion of lower symmetry was looked for, except any that an order of spins or orbitals brings, so the crystal may be unstable against one.", "The values with spin–orbit coupling rest on a further run, with no atom moved. All the others leave it out.", "The hull is built from a list of measured and predicted phases of these elements, in the same method. Most of those were relaxed by a learned potential and then loosely by DFT, which in a few left the potential's cell as it was.", "The states at the Fermi level are averaged over about 0.1 eV.", "The formation energy is relative to fcc Sr (ferromagnetic in r²SCAN, unlike the real metal; the moments lower that metal by about 8 meV per Sr atom), α-Ga and grey Sn.", "r²SCAN puts grey tin, the reference for Sn, about 0.1 eV per atom too far below white tin, the metal (against the real difference in Mehl et al., arXiv:2010.07168). So a metal's formation energy can be about 0.1 eV too high for each Sn atom, as our fit to measured intermetallics also finds, with a wide scatter. That changes its energy above the hull only where elemental Sn is a competing phase."], "caution": "Some of these results are doubtful; see the notes after them.", "values": {"formation_energy_eV_per_atom": -0.572, "energy_above_hull_meV_per_atom": 63, "cohesive_energy_eV_per_atom": 3.2, "band_gap_eV": 0.0, "states_at_fermi_level_per_eV_per_atom": 0.37, "unenhanced_sommerfeld_coefficient_mJ_per_K2_per_mol_of_atoms": 0.86, "density_g_per_cm3": 5.33, "volume_Å3_per_atom": 28.65, "magnetic_order": "none", "formation_energy_with_spin_orbit_eV_per_atom": -0.573, "band_gap_with_spin_orbit_eV": 0.0, "states_at_fermi_level_with_spin_orbit_per_eV_per_atom": 0.37, "dimensions_of_bonding": 3, "is_polar": false, "nearest_neighbours_Å": {"Ga–Sn": 2.63, "Sr–Sn": 3.55}, "neighbours": {"Sr": "6 Sn at 3.55 Å and 6 Ga at 3.55 Å", "Ga": "3 Sn at 2.63 Å and 6 Sr at 3.55 Å", "Sn": "3 Ga at 2.63 Å and 6 Sr at 3.55 Å"}, "lowest_mixture_of_other_formulas": [{"formula": "Sr2Ga3Sn", "space_group": "Fmmm", "share_of_atoms": 0.667, "formation_energy_eV_per_atom": -0.629, "structure_is_from": "Alexandria"}, {"formula": "SrSn2", "space_group": "P6_3mc", "share_of_atoms": 0.333, "formation_energy_eV_per_atom": -0.604, "structure_is_by_analogy": true}], "energy_above_that_mixture_meV_per_atom": 48}, "measured": ["Measured on SrGaSn (P63/mmc): volume 27.91 Å³/atom (diffraction)."], "structure": {"cell": {"a": 4.554, "c": 4.785}, "sites": [["Sr", "1a", 0, 0, 0], ["Ga", "1d", "1/3", "2/3", 0.5], ["Sn", "1f", "2/3", "1/3", 0.5]], "relaxed_in": "r²SCAN", "before_relaxation": {"source": "a guess, made by putting other elements into another crystal's structure, and relaxing or resizing it with learned potentials", "space_group": "P-6m2", "cell": {"a": 4.557, "c": 4.866}, "sites": [["Sr", "1a", 0, 0, 0], ["Ga", "1d", "1/3", "2/3", 0.5], ["Sn", "1f", "2/3", "1/3", 0.5]]}}, "notes_on_the_results": {"notes": ["The crystal lies 63 meV per atom above another structure of this formula, a measured one (COD 1539879) in space group P6_3/mmc. That structure has a formation energy of −0.635 eV per atom and 28.4 Å³ per atom, and is listed with 12 atoms in its primitive cell. On its own mesh of k-points, that structure's gap is zero in r²SCAN.", "The relaxed crystal is itself among the listed phases, one built by analogy with a form of SrGaSi.", "No moments survive from a start with parallel spins."]}, "run_times": {"relaxation_and_ground_state": ["The learned potential PET-MAD, first guess at the structure, which DFT may not use (3 atoms): 10 s on 4 vCPUs (Intel Xeon).", "r²SCAN single point, 3 runs (3 atoms): from 5 s (8×8×8 k-mesh, light settings) to 8 s (8×8×8 k-mesh, spin-polarised, light settings) on 4 vCPUs (Intel Xeon), summing to 19 s.", "r²SCAN relaxation (3 atoms, 8×8×8 k-mesh, 5 steps): 10 s on 4 vCPUs (Intel Xeon).", "r²SCAN relaxation (3 atoms, 3,150 k-points, 5 steps): 10 s on 16 vCPUs (Intel Xeon).", "r²SCAN single point with band energies (3 atoms, 648 k-points, bands at 228 k-points): 8 s on 4 vCPUs (Intel Xeon).", "r²SCAN single point with density of states (3 atoms, 2,028 k-points): 22 s on 4 vCPUs (Intel Xeon).", "r²SCAN+SOC single point with density of states (3 atoms, 2,028 k-points): 7 s on 16 vCPUs (AMD EPYC).", "Together these used 9.1 vCPU-minutes."]}}